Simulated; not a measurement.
{"formula": "NbMoPd6", "space_group": "Pmm2", "property": "relaxed structure and formation energy", "method": {"name": "r²SCAN", "program": "dft", "known_error": "On alloys and other crystals with few anions or none in our tests, it missed measured formation enthalpies by 0.05 eV per atom and volumes by 1.5% on average. Its competing phases and elements may have used any of our builds. Put on one zero, their energies agreed within 0.13 meV per atom in nine of ten, but about one magnetic run in fifty ended in another state."}, "notes": ["A learned potential took the relaxation's first steps, and DFT finished it. No distortion of lower symmetry was looked for, except any that an order of spins or orbitals brings, so the crystal may be unstable against one.", "The hull is built from a list of measured and predicted phases of these elements, in the same method. Most of those were relaxed by a learned potential and then loosely by DFT, which in a few left the potential's cell as it was.", "In our tests the cohesive energies of 22 transition metals missed by 0.4 eV per atom on average, and a compound carries its elements' errors in proportion.", "The states at the Fermi level are averaged over about 0.1 eV.", "A label such as Pd1 counts that element's sites, in the structure's order.", "The formation energy is relative to bcc Nb, bcc Mo and fcc Pd (ferromagnetic in r²SCAN, unlike the real metal; the moments lower that metal by about 10 meV per Pd atom).", "Our list of phases has no other structure of this formula, so none was compared."], "values": {"formation_energy_eV_per_atom": -0.246, "energy_above_hull_meV_per_atom": 45, "cohesive_energy_eV_per_atom": 4.83, "band_gap_eV": 0.0, "states_at_fermi_level_per_eV_per_atom": 0.62, "unenhanced_sommerfeld_coefficient_mJ_per_K2_per_mol_of_atoms": 1.47, "density_g_per_cm3": 11.41, "volume_Å3_per_atom": 15.05, "magnetic_order": "none", "dimensions_of_bonding": 3, "is_polar": true, "nearest_neighbours_Å": {"Pd–Pd": 2.7, "Mo–Pd": 2.72, "Nb–Pd": 2.73}, "neighbours": {"Nb": "12 Pd at 2.73 to 2.81 Å [anticuboctahedron]", "Mo": "12 Pd at 2.72 to 2.80 Å [anticuboctahedron]", "Pd1": "8 Pd (2 at 2.72, 4 at 2.80 and 2 at 2.82 Å), 2 Mo at 2.72 Å and 2 Nb at 2.73 Å [anticuboctahedron]", "Pd2": "2 Mo at 2.73 Å, 2 Nb at 2.75 Å and 8 Pd (2 at 2.77 and 6 at 2.80 Å) [anticuboctahedron]", "Pd3": "8 Pd at 2.70 to 2.82 Å, 2 Nb at 2.76 and 2.81 Å and 2 Mo at 2.79 Å [anticuboctahedron]", "Pd4": "8 Pd at 2.70 to 2.80 Å, 2 Mo at 2.75 and 2.80 Å and 2 Nb at 2.80 Å [anticuboctahedron]"}, "shortest_distances_of_other_pairs_Å": {"Nb–Mo": 3.86}, "lowest_mixture_of_other_formulas": [{"formula": "NbPd5", "space_group": "Cmmm", "share_of_atoms": 0.5, "formation_energy_eV_per_atom": -0.357, "structure_is_from": "Alexandria"}, {"formula": "NbPd8", "space_group": "I4/mmm", "share_of_atoms": 0.375, "formation_energy_eV_per_atom": -0.299, "structure_is_from": "OQMD"}, {"formula": "Mo", "share_of_atoms": 0.125}], "energy_above_that_mixture_meV_per_atom": 45}, "structure": {"cell": {"a": 4.559, "b": 5.451, "c": 4.845}, "sites": [["Nb", "1a", 0, 0, 0], ["Mo", "1d", 0.5, 0.5, 0.3135], ["Pd", "1b", 0, 0.5, 0.0059], ["Pd", "1c", 0.5, 0, 0.316], ["Pd", "2g", 0, 0.2523, 0.4941], ["Pd", "2h", 0.5, 0.2528, 0.8196]], "relaxed_in": "r²SCAN", "before_relaxation": {"source": "a calculated one from the Open Quantum Materials Database", "space_group": "Pmm2", "cell": {"a": 4.562, "b": 5.47, "c": 4.853}, "sites": [["Nb", "1a", 0, 0, 0], ["Mo", "1d", 0.5, 0.5, 0.3174], ["Pd", "1b", 0, 0.5, 0.0045], ["Pd", "1c", 0.5, 0, 0.3208], ["Pd", "2g", 0, 0.2522, 0.4956], ["Pd", "2h", 0.5, 0.2524, 0.8221]]}}, "notes_on_the_results": {"notes": ["The relaxed crystal is itself among the listed phases, one built by analogy with a form of NbMoNi₆.", "No lower state came from starting with parallel or opposed spins."]}, "run_times": {"relaxation_and_ground_state": ["The learned potential PET-MAD, first guess at the structure, which DFT may not use (8 atoms): 14 s on 4 vCPUs (AMD EPYC).", "r²SCAN single point, 6 runs (8 atoms): from 19 s (96 k-points, spin-polarised) to 87 s (256 k-points, spin-polarised, light settings) on 4 vCPUs (Intel Xeon), summing to 5.2 min.", "r²SCAN single point, 5 runs (16 atoms, 128 k-points, spin-polarised, light settings): 13 to 49 s each on 16 vCPUs, summing to 2.5 min.", "r²SCAN relaxation (8 atoms, 300 k-points, 5 steps): 15 s on 16 vCPUs (Intel Xeon).", "r²SCAN single point with band energies (8 atoms, 360 k-points, bands at 308 k-points): 19 s on 16 vCPUs (Intel Xeon).", "Together these used 71 vCPU-minutes."]}}